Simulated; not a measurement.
{"formula": "La6AsP2Te3", "space_group": "C2/m", "property": "electric field gradients and quadrupole couplings", "method": {"name": "r²SCAN+rVV10", "program": "dft", "known_error": "In our tests on 74 crystals, 83 quadrupole couplings of various elements lay typically 10% from the measured ones, and within 25% four times in five, though small ones can be far off."}, "notes": ["The gradients are for atoms at rest. Vzz is the tensor's principal value of largest size. A coupling is the size of eQVzz/h, for the isotope's tabulated quadrupole moment Q (Stone, IAEA, INDC(NDS)-0833, 2021). A site's number counts its element's sites in the structure's order.", "Spin–orbit coupling is left out, which can move the gradients at and beside Te. In our tests it moved some heavy elements' by next to nothing, and Bi's in Bi₂Se₃ by over half."], "caution": "Some of these results are doubtful; see the notes after them.", "values": {"sites": {"La1": {"Vzz_1e21_V_per_m2": 0.38, "asymmetry": 0.33, "isotope": "139La", "quadrupole_coupling_size_MHz": 1.89, "highest_NQR_line_MHz": 0.402}, "La2": {"Vzz_1e21_V_per_m2": 0.56, "asymmetry": 0.46, "isotope": "139La", "quadrupole_coupling_size_MHz": 2.79, "highest_NQR_line_MHz": 0.585}, "La3": {"Vzz_1e21_V_per_m2": 0.39, "asymmetry": 0.17, "isotope": "139La", "quadrupole_coupling_size_MHz": 1.95, "highest_NQR_line_MHz": 0.416}, "As": {"Vzz_1e21_V_per_m2": 1.2, "asymmetry": 0.18, "Vzz_axis": "at 63° to its shortest bond (to La)", "isotope": "75As", "quadrupole_coupling_size_MHz": 9.05, "highest_NQR_line_MHz": 4.55}, "P": {"Vzz_1e21_V_per_m2": 0.39, "asymmetry": 0.34}, "Te1": {"Vzz_1e21_V_per_m2": 1.68, "asymmetry": 0.09}, "Te2": {"Vzz_1e21_V_per_m2": 1.3, "asymmetry": 0.25}}}, "structure": {"cell": {"a": 19.504, "b": 4.383, "c": 8.979, "beta": 105.34}, "sites": [["La", "4i", 0.1624, 0, 0.1053], ["La", "4i", 0.1744, 0, 0.5654], ["La", "4i", 0.491, 0, 0.7612], ["As", "2a", 0, 0, 0], ["P", "4i", 0.3329, 0, 0.6662], ["Te", "2c", 0, 0, 0.5], ["Te", "4i", 0.3348, 0, 0.1664]], "relaxed_in": "r²SCAN+rVV10", "starting_structure": "a calculated one from the Alexandria database"}, "ground_state": {"method": "r²SCAN+rVV10", "program": "dft", "energy_above_hull_meV_per_atom": 0, "magnetic_order": "none"}, "notes_on_the_results": {"notes": ["By Löwdin's projections, As's p orbital along the axis of Vzz holds 1.33 electrons, and the two across it 1.31 each on average. These counts move charge from anions to cations, so they compare only between sites with like neighbours, and to about 0.03 electron. In our tests an imbalance of under 0.2 electron followed the gradient poorly.", "At La1, La2, La3, P, Te1 and Te2, a coarser mesh of k-points may change the gradient by up to a quarter, or by 0.04 × 10²¹ V/m² where it is small."]}, "run_times": {"this_property": ["r²SCAN+rVV10 single point with electric field gradients, 2 runs (12 atoms): 22 s (288 k-points) and 33 s (525 k-points) on 16 vCPUs (AMD EPYC).", "r²SCAN+rVV10 single point (12 atoms, 288 k-points): 29 s on 16 vCPUs (AMD EPYC).", "Together these used 22 vCPU-minutes."]}}